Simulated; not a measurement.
{"formula": "CoV2O6·2H2O", "space_group": "Pnma", "property": "magnetic ordering temperature, exchange couplings and magnons", "method": {"name": "r²SCAN+U (U = 2.3 eV on Co and 1 eV on V) fit to collinear orders' energies, with a classical Monte Carlo", "program": "The DFT code and UppASD 6.0.2", "known_error": "On oxides and fluorides with a U it was mostly too low, and came within a quarter of the measured ordering temperature for 7 of 9 in our first test but only 1 of 11 in a second, where it gave 0.1 to 2 times the measured one, and it was far too high for a ferromagnetic iodide."}, "notes": ["These values belong to the calculated collinear order, which may well not be the real one, and another order would have others.", "The couplings are from the energies of collinear orders, with the relaxed crystal held. 15 runs were made, in cells of up to 120 atoms. The k-meshes have 8 to 16 points.", "The Curie–Weiss temperature is much rougher than an ordering temperature, and can have the wrong sign where couplings compete.", "A coupling's neighbours are the number of such pairs that an atom of its first site has, on average.", "With the same couplings, quantum spins S would have mean-field and Curie–Weiss temperatures (S + 1)/S times as large as these classical ones.", "With a U the couplings and magnons may still be too strong. Classical spins order too low, which can hide that in the temperature.", "The remaining notes are on the crystal's structure and ground state.", "In our tests on oxides, the gap in r²SCAN with a U missed measured ones by 0.5 eV on average, and was about as often too wide as too narrow.", "r²SCAN+U can choose the wrong magnetic order, or give one to a crystal that really has none."], "caution": "Some of these results are doubtful; see the notes after them.", "values": {"neel_temperature_K": null, "mean_field_temperature_K": 1.6, "curie_weiss_temperature_K": -1.0, "model_keeps_the_order": null, "magnon_bandwidth_meV": null, "mean_spins_with_what_they_induce_μB": {"Co": 3.0}, "chief_couplings": [{"pair": "Co–Co", "distance_Å": 5.43, "neighbours": 2, "spins": "opposed", "J_meV": -0.2}, {"pair": "Co–Co", "distance_Å": 5.7, "neighbours": 2, "spins": "parallel", "J_meV": 0.04}, {"pair": "Co–Co", "distance_Å": 7.37, "neighbours": 2, "spins": "parallel", "J_meV": 0.0}, {"pair": "Co–Co", "distance_Å": 7.65, "neighbours": 2, "spins": "opposed", "J_meV": 0.0}, {"pair": "Co–Co", "distance_Å": 8.37, "neighbours": 4, "spins": "opposed", "J_meV": 0.01}, {"pair": "Co–Co", "distance_Å": 8.5, "neighbours": 4, "spins": "opposed", "J_meV": 0.01}]}, "structure": {"cell": {"a": 5.59, "b": 10.695, "c": 11.789}, "sites": [["Co", "4c", 0.0174, 0.25, 0.0394], ["V", "8d", 0.1917, 0.5301, 0.1736], ["O", "4c", 0.1922, 0.25, 0.3739], ["O", "4c", 0.3456, 0.25, 0.9476], ["O", "8d", 0.0048, 0.0703, 0.7113], ["O", "8d", 0.1198, 0.6131, 0.0624], ["O", "8d", 0.1662, 0.1204, 0.1447], ["H", "4c", 0.0429, 0.25, 0.4157], ["H", "4c", 0.161, 0.25, 0.2933], ["H", "8d", 0.1138, 0.678, 0.4006]], "relaxed_in": "r²SCAN+U (U = 2.3 eV on Co and 1 eV on V)", "starting_structure": "a measured one from the Crystallography Open Database"}, "ground_state": {"method": "r²SCAN+U", "program": "dft", "energy_above_hull_meV_per_atom": 0, "magnetic_order": "antiferromagnetic", "kind_of_order_is_decided_in_this_method": false}, "notes_on_the_results": {"notes": ["They are fitted to E = −Σ J e·e over pairs of unit vectors, so a positive J favours parallel spins. There are 7 couplings, out to 8.5 Å, which take in those of longer bonds. Of the couplings, 1 is too small to tell from none, and taken as none. The fit has no separate term for one bond within that reach, at 7.93 Å, so its coupling is either missing or taken in by others. The fit misses the energies by 0.00 meV per spin, where those energies span 0.48 meV per spin.", "All of one atom's couplings add up to: Co +0.42 meV. In such a sum each counts as positive where it favours this order. In the model, parallel spins lie 0.34 meV per spin above this order, with the structure held.", "Cooled in UppASD, the model ends in a spiral or canted state, under 0.01 meV per spin below this order. That gain is 0.2% of the cooled state's energy. In that state the Co–Co pairs at 5.70 Å that are parallel in this order have a mean cosine of +0.75, and the Co–Co pairs at 8.37 Å that are opposed in this order have a mean cosine of −0.71. The gain is under twice what the fit misses its own energies by, so it doesn't show which state is really lower.", "In a classical Monte Carlo (UppASD) the cooled state orders at 0.31 K, against 1.6 K in mean field. Since that state isn't the collinear order that was calculated, only the mean-field figure, which is nearly the same for both, is given as a value. Many other orders have almost the same energy, and the order in which the simulated sample began may only be frozen in, so the Monte Carlo's figure is an upper bound.", "The remaining notes are on the crystal's structure and ground state.", "The magnetic order is undecided, since the lowest states are too close to rank with confidence.", "The gap depends on the order: in r²SCAN+U and on the same k-points, another state, with a net moment of 1.5 μB per formula unit, has a gap that is 0.07 eV narrower."]}, "run_times": {"this_property": ["r²SCAN+U single point, 15 runs (spin-polarised): from 18 s (60 atoms, 16 k-points) to 86 s (120 atoms, 8 k-points) on 16 vCPUs, summing to 12 min.", "UppASD, classical Heisenberg Monte Carlo temperature scan with the model's ground state and spin waves (4 spins and 32 couplings per cell, supercells of some thousands of spins): 52 s on 16 vCPUs (AMD EPYC).", "Together these used 3.5 vCPU-hours."]}}